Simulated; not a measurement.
{"formula": "C8H14N4O4", "space_group": "P-1", "property": "electric field gradients and quadrupole couplings", "method": {"name": "r²SCAN+rVV10", "program": "dft", "known_error": "In our tests on 74 crystals, 83 quadrupole couplings of various elements lay typically 10% from the measured ones, and within 25% four times in five, though small ones can be far off."}, "notes": ["The gradients are for atoms at rest. Vzz is the tensor's principal value of largest size. A coupling is the size of eQVzz/h, for the isotope's tabulated quadrupole moment Q (Stone, IAEA, INDC(NDS)-0833, 2021). A site's number counts its element's sites in the structure's order.", "Our tests had no ²H, and no ¹⁴N in a molecule. Where water or a CH₃, NH₃ or NH₄ group turns, a measured coupling is an average, and can be far smaller.", "The remaining notes are on the crystal's structure and ground state.", "In a crystal of molecules, the gap in r²SCAN+rVV10 was typically 35 to 45% narrower than by G₀W₀ in our tests."], "caution": "Some of these results are doubtful; see the notes after them.", "values": {"sites": {"C1": {"Vzz_1e21_V_per_m2": -0.8, "asymmetry": 0.85}, "C2": {"Vzz_1e21_V_per_m2": 4.23, "asymmetry": 0.39}, "C3": {"Vzz_1e21_V_per_m2": -2.32, "asymmetry": 0.09}, "C4": {"Vzz_1e21_V_per_m2": 1.5, "asymmetry": 0.21}, "C5": {"Vzz_1e21_V_per_m2": 1.78, "asymmetry": 0.63}, "C6": {"Vzz_1e21_V_per_m2": 3.08, "asymmetry": 0.87}, "C7": {"Vzz_1e21_V_per_m2": 2.56, "asymmetry": 0.5}, "C8": {"Vzz_1e21_V_per_m2": 2.04, "asymmetry": 0.25}, "H1": {"Vzz_1e21_V_per_m2": 2.76, "asymmetry": 0.03, "isotope": "2H", "quadrupole_coupling_size_MHz": 0.191, "highest_NQR_line_MHz": 0.145}, "H2": {"Vzz_1e21_V_per_m2": 2.98, "asymmetry": 0.09, "isotope": "2H", "quadrupole_coupling_size_MHz": 0.206, "highest_NQR_line_MHz": 0.159}, "H3": {"Vzz_1e21_V_per_m2": 2.76, "asymmetry": 0.03, "isotope": "2H", "quadrupole_coupling_size_MHz": 0.191, "highest_NQR_line_MHz": 0.145}, "H4": {"Vzz_1e21_V_per_m2": 2.74, "asymmetry": 0.03, "isotope": "2H", "quadrupole_coupling_size_MHz": 0.189, "highest_NQR_line_MHz": 0.144}, "H5": {"Vzz_1e21_V_per_m2": 3.05, "asymmetry": 0.13, "isotope": "2H", "quadrupole_coupling_size_MHz": 0.211, "highest_NQR_line_MHz": 0.165}, "H6": {"Vzz_1e21_V_per_m2": 3.42, "asymmetry": 0.13, "isotope": "2H", "quadrupole_coupling_size_MHz": 0.237, "highest_NQR_line_MHz": 0.185}, "H7": {"Vzz_1e21_V_per_m2": 2.46, "asymmetry": 0.24, "isotope": "2H", "quadrupole_coupling_size_MHz": 0.17, "highest_NQR_line_MHz": 0.138}, "H8": {"Vzz_1e21_V_per_m2": 3.11, "asymmetry": 0.19, "isotope": "2H", "quadrupole_coupling_size_MHz": 0.215, "highest_NQR_line_MHz": 0.171}, "H9": {"Vzz_1e21_V_per_m2": 2.93, "asymmetry": 0.13, "isotope": "2H", "quadrupole_coupling_size_MHz": 0.203, "highest_NQR_line_MHz": 0.159}, "H10": {"Vzz_1e21_V_per_m2": 2.99, "asymmetry": 0.07, "isotope": "2H", "quadrupole_coupling_size_MHz": 0.207, "highest_NQR_line_MHz": 0.159}, "H11": {"Vzz_1e21_V_per_m2": 2.78, "asymmetry": 0.21, "isotope": "2H", "quadrupole_coupling_size_MHz": 0.192, "highest_NQR_line_MHz": 0.154}, "H12": {"Vzz_1e21_V_per_m2": 2.68, "asymmetry": 0.24, "isotope": "2H", "quadrupole_coupling_size_MHz": 0.185, "highest_NQR_line_MHz": 0.15}, "H13": {"Vzz_1e21_V_per_m2": 3.45, "asymmetry": 0.14, "isotope": "2H", "quadrupole_coupling_size_MHz": 0.239, "highest_NQR_line_MHz": 0.187}, "H14": {"Vzz_1e21_V_per_m2": 2.92, "asymmetry": 0.08, "isotope": "2H", "quadrupole_coupling_size_MHz": 0.202, "highest_NQR_line_MHz": 0.155}, "O1": {"Vzz_1e21_V_per_m2": -12.2, "asymmetry": 0.65, "isotope": "17O", "quadrupole_coupling_size_MHz": 7.56, "highest_NQR_line_MHz": 2.12}, "O2": {"Vzz_1e21_V_per_m2": -12.2, "asymmetry": 0.85, "isotope": "17O", "quadrupole_coupling_size_MHz": 7.53, "highest_NQR_line_MHz": 2.04}, "O3": {"Vzz_1e21_V_per_m2": -12.2, "asymmetry": 0.59, "isotope": "17O", "quadrupole_coupling_size_MHz": 7.58, "highest_NQR_line_MHz": 2.14}, "O4": {"Vzz_1e21_V_per_m2": -14.7, "asymmetry": 0.29, "isotope": "17O", "quadrupole_coupling_size_MHz": 9.09, "highest_NQR_line_MHz": 2.69}, "N1": {"Vzz_1e21_V_per_m2": -4.22, "asymmetry": 0.48, "Vzz_axis": "at 89° to the line to its nearest atom, an H", "isotope": "14N", "quadrupole_coupling_size_MHz": 2.08, "highest_NQR_line_MHz": 1.81}, "N2": {"Vzz_1e21_V_per_m2": -6.57, "asymmetry": 0.61, "Vzz_axis": "at 88° to the line to its nearest atom, an H", "isotope": "14N", "quadrupole_coupling_size_MHz": 3.25, "highest_NQR_line_MHz": 2.93}, "N3": {"Vzz_1e21_V_per_m2": -6.55, "asymmetry": 0.54, "Vzz_axis": "at 90° to the line to its nearest atom, an H", "isotope": "14N", "quadrupole_coupling_size_MHz": 3.24, "highest_NQR_line_MHz": 2.86}, "N4": {"Vzz_1e21_V_per_m2": -7.14, "asymmetry": 0.55, "Vzz_axis": "at 89° to the line to its nearest atom, an H", "isotope": "14N", "quadrupole_coupling_size_MHz": 3.53, "highest_NQR_line_MHz": 3.13}}}, "structure": {"cell": {"a": 8.217, "b": 8.372, "c": 8.082, "alpha": 103.9, "beta": 102.98, "gamma": 94.11}, "sites": [["C", "2i", 0.0114, 0.4954, 0.2761], ["C", "2i", 0.1033, 0.4017, 0.8141], ["C", "2i", 0.1562, 0.1495, 0.4081], ["C", "2i", 0.2891, 0.2722, 0.5045], ["C", "2i", 0.3262, 0.0387, 0.5923], ["C", "2i", 0.3766, 0.908, 0.6737], ["C", "2i", 0.3896, 0.1496, 0.1082], ["C", "2i", 0.3968, 0.2026, 0.6208], ["H", "2i", 0.0617, 0.5984, 0.6876], ["H", "2i", 0.0466, 0.1524, 0.3067], ["H", "2i", 0.0794, 0.4311, 0.1832], ["H", "2i", 0.1035, 0.5742, 0.3906], ["H", "2i", 0.1035, 0.8996, 0.4075], ["H", "2i", 0.1343, 0.7642, 0.1363], ["H", "2i", 0.1742, 0.1513, 0.9213], ["H", "2i", 0.1977, 0.9665, -0.0042], ["H", "2i", 0.2382, 0.6666, 0.0124], ["H", "2i", 0.3049, 0.3977, 0.4925], ["H", "2i", 0.3922, 0.3676, 0.0425], ["H", "2i", 0.3994, 0.9377, 0.1841], ["H", "2i", 0.4247, 0.6578, 0.802], ["H", "2i", 0.5124, 0.264, 0.7153], ["O", "2i", 0.0494, 0.2501, 0.7909], ["O", "2i", 0.2269, 0.7789, 0.0809], ["O", "2i", 0.245, 0.4706, 0.9132], ["O", "2i", 0.2897, 0.7723, 0.639], ["N", "2i", 0.18, 1.0103, 0.4619], ["N", "2i", 0.239, 0.0863, 0.0031], ["N", "2i", 0.4587, 0.2999, 0.1183], ["N", "2i", 0.469, 0.0509, 0.2038]], "relaxed_in": "r²SCAN+rVV10", "starting_structure": "a measured one from the Crystallography Open Database"}, "ground_state": {"method": "r²SCAN+rVV10", "program": "dft", "energy_above_hull_meV_per_atom": 114, "magnetic_order": "none"}, "notes_on_the_results": {"notes": ["By Löwdin's projections, N2's p orbital along the axis of Vzz holds 1.64 electrons, and the two across it 1.30 each on average; N3's p orbital along the axis of Vzz holds 1.63 electrons, and the two across it 1.30 each on average; N4's p orbital along the axis of Vzz holds 1.59 electrons, and the two across it 1.25 each on average. These counts move charge from anions to cations, so they compare only between sites with like neighbours, and to about 0.03 electron. In our tests such counts followed large changes of a gradient, but not always those of about 10%.", "Where the asymmetry is near 1, Vzz's sign and axis say little.", "The remaining notes are on the crystal's structure and ground state.", "Its volume ends 8% smaller than in the measured structure from which it began. The calculation leaves out thermal and zero-point expansion."]}, "run_times": {"this_property": ["r²SCAN+rVV10 single point with electric field gradients (60 atoms, 96 k-points): 24 s on 16 vCPUs (AMD EPYC).", "r²SCAN+rVV10 single point (60 atoms, 96 k-points): 52 s on 16 vCPUs (Intel Xeon).", "Together these used 20 vCPU-minutes."]}}